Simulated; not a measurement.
{"formula": "Cs2Cu2PaSe4", "space_group": "C2/m", "property": "refractive index and optical absorption", "method": {"name": "r²SCAN+rVV10 by independent particles, moved to HSE06's gap, without excitons, local fields, phonons or spin–orbit coupling", "program": "dft", "known_error": "We have no test on magnets, and in our tests on 54 other crystals with direct gaps over 1.2 eV, it missed the refractive index measured below the gap by 3% on average."}, "notes": ["Spin–orbit coupling, which is left out, splits a partly filled f shell, and may change the gap and this spectrum markedly.", "The onsets share the error of HSE06's gap. We have no test on such magnets, and in our tests on four magnetic dioxides of actinides HSE06 missed the measured gap by 0.3 eV on average.", "The remaining notes are on the crystal's structure and ground state.", "Few compounds of Pa have been made, so a missing competing phase is likelier than usual.", "A partly filled 5f shell has several states in r²SCAN, and a calculation can end in one that is up to 0.1 eV per atom above the lowest, with another gap and another ranking of the magnetic orders.", "r²SCAN puts the filled 5f levels of protactinium too high and the empty ones too low, so the real gap may be much wider than r²SCAN's.", "With spin–orbit coupling a gap in r²SCAN+rVV10 is usually too narrow, so it needn't be nearer the real one than the gap without.", "r²SCAN+rVV10 can choose the wrong magnetic order, or give one to a crystal that really has none."], "caution": "Some of these results are doubtful; see the notes after them.", "values": {"refractive_index_at_long_wavelengths": 2.4, "electronic_permittivity": 5.75, "refractive_index_at_589_nm": 2.55, "refractive_index_at_589_nm_by_polarisation": {"perpendicular to the ab plane": 2.38, "along b": 2.6, "along a": 2.66}, "birefringence_at_long_wavelengths": 0.238, "birefringence_at_589_nm": 0.276, "abbe_number": null, "onset_of_direct_absorption_at_1_per_μm_eV": 2.05, "onset_above_band_gap_eV": 0.36, "onset_of_direct_absorption_at_10_per_μm_eV": 3.48, "direct_absorption_at_589_nm_per_μm": 0.67, "efficiency_of_an_ideal_solar_cell_0.5_μm_thick_by_direct_absorption_percent": 15.5}, "structure": {"cell": {"a": 15.107, "b": 4.172, "c": 8.346, "beta": 108.11}, "sites": [["Cs", "4i", 0.1406, 0, 0.5619], ["Cu", "4i", 0.3226, 0, 0.0153], ["Pa", "2a", 0, 0, 0], ["Se", "4i", 0.1968, 0, 0.1552], ["Se", "4i", 0.4783, 0, 0.2252]], "relaxed_in": "r²SCAN+rVV10", "starting_structure": "a calculated one from the Alexandria database"}, "ground_state": {"method": "r²SCAN+rVV10", "program": "dft", "energy_above_hull_meV_per_atom": 0, "magnetic_order": "antiferromagnetic"}, "notes_on_the_results": {"notes": ["Every transition is moved up by 1.11 eV, which makes the least direct gap 1.69 eV, as in HSE06. That is also its band gap.", "The transition across r²SCAN+rVV10's least direct gap is weak: its Kane energy 2|p|²/m is 0.01 eV, as a mean over polarisations. The first transition at that point whose mean Kane energy is 1 eV or more lies 1.64 eV higher.", "Direct absorption that is under 1 per μm, but can still matter in a thick piece, begins at the least direct gap of 1.69 eV.", "Some polarisation reaches 1 per μm at 1.72 eV, and at 2.61 eV all of them do, a spread of 0.89 eV. The first polarisation lies along a and the last at 12° from b, 88° apart. In between, the strongest absorption falls back to 0.49 per μm, at 2.52 eV.", "Up to 9 eV, the mean ε₂, smoothed by 0.1 eV, has peaks of 6.5 at 4.2 eV, 5.6 at 4.8 eV and 6.7 at 8.3 eV.", "Light of 589 nm lies above the direct gap, so the index there is the real part of a complex one, which we haven't tested and which can change fast with the wavelength. The mean index rises by 0.1994 from 656 to 486 nm, for an Abbe number of 7.8, which doesn't count, since the crystal absorbs at or near those wavelengths.", "Sunlight (AM1.5G) offers 22.8 mA/cm² above the band gap of 1.69 eV, of which a film 500 nm thick on a mirror, with no reflection at its front, absorbs 12.2. With only the radiative loss of a perfect absorber with that gap, a film's efficiency would be 15.5%. That is as uncertain as the absorption near the edge.", "The shift exceeds the gap that it corrects, so the strength of the absorption near the edge is uncertain. Where that absorption is strong, the index is uncertain too, even at long wavelengths. In a magnet one shift for all transitions is crude, and those within an ion's own shell, which colour many such crystals, are missing. With Pa, spin–orbit coupling could lower the edge by anything from almost nothing to about 1.2 eV, and no value from this spectrum is corrected for that. If p, d or f levels of Pa form a band edge, spin–orbit coupling mixes them, which can brighten a weak or forbidden transition, though not one that parity forbids, and can shrink the spread between polarisations. r²SCAN+rVV10 misplaces the f levels of Pa, so the transitions from or to them are unreliable.", "The remaining notes are on the crystal's structure and ground state.", "The ground state's moments on protactinium are the spins alone, without the orbital moments that spin–orbit coupling brings. The real moments on protactinium, and their order, may be quite different, or they may vanish.", "Against the structure on which the magnetic orders were first compared, the lowest one's relaxation strains the crystal by up to 2.4% and shifts atoms by up to 0.04 Å.", "The ground state's band edges weren't searched for again with spin–orbit coupling, so its gap with that may be too wide."]}, "run_times": {"this_property": ["HSE06 single point with band energies, 2 runs (18 atoms, 18 k-points, bands at 7 k-points, spin-polarised): 14 to 39 min each on 16 vCPUs.", "PBEsol+U single point, 2 runs (18 atoms, 8 k-points, spin-polarised): 43 s to 12 min each on 4 vCPUs (Intel Xeon).", "PBEsol+U search for the lowest filling of the orbitals (18 atoms, 8 k-points, spin-polarised, light settings): 4.6 min on 4 vCPUs (Intel Xeon).", "r²SCAN+rVV10 single point with independent-particle optics, with its SCF unconverged, 2 runs (18 atoms, 240 k-points, spin-polarised): 28 min (113 empty bands) and 29 min (1 k-point for the optics, 52 empty bands) on 16 vCPUs.", "r²SCAN+rVV10 single point with independent-particle optics (18 atoms, 240 k-points, 113 empty bands, k·p interpolation between the k-points, spin-polarised): 99 min on 16 vCPUs (AMD EPYC).", "r²SCAN+rVV10 single point with independent-particle optics (18 atoms, 240 k-points, 1 k-point for the optics, 52 empty bands, spin-polarised): 48 min on 32 vCPUs (Intel Xeon).", "Together these used 82 vCPU-hours."]}}